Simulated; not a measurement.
{"material": "amorphous SiO₂/largely crystalline HfO₂ with an oxide layer of 50% Ca and 50% Sm", "family": "dipole layers between amorphous silica and largely crystalline hafnia", "design": {"dopant": "Sm", "codopant": "Ca", "share": 50}, "added_cations_1e14_per_cm2": {"Ca": 3.63, "Sm": 3.63}, "method": "Learned potentials made this structure. NEP89 quenched the two films, and PET-MAD relaxed them, and then, with every mass set to 25 u, melted the middle of the stack at 5000 K, held it at 3200 K for 4.5 ps, cooled it to 1400 K in 9 ps and then to 100 K, and relaxed it. r²SCAN in our DFT code at 500 eV (PAW, Γ point, dipole correction) then relaxed it for up to 12 steps, towards 0.12 eV/Å. Atoms tagged 0 stayed where the potentials put them, and those tagged 2 moved as one body. The undoped stacks' and crystalline oxides' values were calculated beforehand in our DFT code, with the same PAW files. A threshold shift is the vacuum step of a blank, which is the same stack with a layer of HfO₂, less this stack's. The learned potential is poor for open 4f shells, so it melted Y in place of Sm, and only the DFT relaxation tells the two apart. There Sm is trivalent, with its 4f electrons held in the core, so their levels are left out of the gap.", "check_against_measurements": "This method missed its check: for six elements, differences between mean shifts were 0.32 V off, where 0.25 was allowed and predicting no change gives 0.44. That supports a large change's direction, and not its size. The other quantities are unchecked. No measured shift was compared for Ca. No measured shift was compared for Sm.", "limits": "There is no silicon channel, gate metal or fixed charge, and the layer was put at the interface by hand. The potentials have no explicit long-range electrostatics. PET-MAD's energies favour large dipoles more than r²SCAN's do, so it probably exaggerates differences between layers. The slab's free faces can set its gap. The melt's height is fixed by an assumed volume for each oxide, which the added thickness mostly repeats.", "note": "This is one small glass. Its step scatters from glass to glass by 0.6 to 1.2 V, depending on the layer, so only the mean of many is a prediction. A state's shares are as our DFT code divides it among the atoms, and another division would give other shares.", "caution": "Some of these results are doubtful; see the notes after them.", "zero_of_the_shifts": "The blank only adds HfO₂ to HfO₂, which should shift nothing, yet its vacuum step lies 0.26 ± 0.05 V from that of the stack with no layer, for an unknown cause. So the zero of these shifts is unsure by about that much, and those from the blank were mostly more negative than the measured ones.", "threshold_shift_of_all_cells_V": {"mean": -0.645, "standard_error": 0.078, "cells": 128, "mean_from_the_stack_with_no_layer": -0.38}, "r2SCAN": {"vacuum_step_hafnia_less_silica_eV": -0.254, "slab_gap_eV": 3.955, "highest_filled_state_shares": {"Si": 0.0, "O": 0.95, "Hf": 0.04, "Ca": 0.0, "Sm": 0.02}, "lowest_empty_state_shares": {"Si": 0.19, "O": 0.65, "Hf": 0.05, "Ca": 0.08, "Sm": 0.04}, "threshold_shift_V": -1.372, "largest_force_left_eV_per_angstrom": 0.421, "dopants": {"Ca": {"effective_coordination_number": 4.93, "oxygen_bond_angstrom": 2.386, "share_of_its_oxygens_on_Si": 0.67, "share_of_its_oxygens_on_Hf": 0.57}, "Sm": {"effective_coordination_number": 5.5, "oxygen_bond_angstrom": 2.338, "share_of_its_oxygens_on_Si": 0.45, "share_of_its_oxygens_on_Hf": 0.75}}, "Si_O_Si_bridges": 40, "oxygens_on_one_Si": 16, "O_O_bonds": 0}, "structure_from_the_learned_potentials": {"cell_angstrom": [10.5, 10.5, 29.0], "elements": "Si Si O O Si O O Si O Si Si Si O O O O Si Si O O O O Si O O O O O Si O Si O O O O O Si O Si O Si O O O O O O O O O Si O Si Si Si Si O Si O O O O O Si Si O O O O O O Si O O O O O O Hf O O O O O Hf O O Hf O Hf O O Hf O O O Hf Hf O Hf Hf O O Hf O O O O Hf Hf O Hf Hf Hf O O O O Hf O O O O O O O Hf O Hf Hf O O Hf O O O O Hf Hf Hf O Hf O O Ca O Sm O O O O O Ca O Ca O Sm O Sm Sm O Ca", "tags": "100111101110010111010010101001011010100111000111111010001110000100111010112212212112222221111121121222211212222121211112221111112122212121211122111111111111111111", "positions_angstrom": [[8.793, 4.17, 13.442], [10.06, 7.42, 6.286], [2.42, 7.739, 7.424], [3.609, 8.219, 9.813], [1.454, 2.663, 17.0], [0.84, 3.35, 9.579], [6.542, 4.339, 10.609], [6.4, 3.985, 6.832], [7.151, 9.841, 14.933], [3.047, 4.284, 12.675], [8.746, 2.212, 11.197], [7.18, 6.887, 5.98], [9.618, 8.591, 7.338], [4.476, 8.33, 12.382], [2.889, 2.609, 8.349], [0.582, 9.562, 9.95], [1.27, 2.415, 10.837], [7.806, 4.538, 9.597], [6.654, 5.325, 5.89], [7.554, 4.507, 14.405], [2.307, 5.9, 5.629], [6.117, 7.909, 5.249], [5.206, 5.174, 10.876], [0.992, 3.598, 6.823], [4.104, 4.484, 9.938], [8.722, 7.001, 5.42], [10.043, 7.583, 11.317], [6.251, 1.048, 8.396], [8.091, 9.01, 7.703], [4.605, 4.776, 12.363], [3.432, 8.661, 8.275], [2.088, 1.067, 10.456], [3.076, 3.671, 14.174], [0.709, 1.144, 8.27], [8.773, 3.332, 10.045], [4.889, 4.062, 7.402], [8.763, 6.596, 11.508], [2.571, 5.163, 8.103], [4.986, 8.916, 5.874], [1.314, 8.979, 12.53], [1.558, 0.135, 9.228], [9.542, 9.963, 12.366], [0.806, 8.001, 5.382], [0.138, 6.085, 7.047], [6.625, 2.439, 6.251], [5.81, 1.438, 16.3], [7.636, 1.106, 10.734], [9.238, 5.252, 12.327], [7.578, 1.074, 20.17], [8.362, 6.017, 10.011], [4.878, 8.275, 10.829], [2.778, 10.134, 8.267], [0.111, 9.131, 11.459], [1.266, 2.675, 8.158], [3.678, 4.028, 8.469], [6.469, 0.862, 6.772], [5.506, 6.748, 10.647], [7.181, 0.6, 15.943], [8.371, 2.742, 12.69], [7.447, 4.266, 8.032], [7.717, 10.283, 6.715], [4.834, 8.659, 7.48], [3.55, 8.438, 5.188], [6.831, 0.133, 9.699], [1.484, 5.181, 6.877], [7.299, 7.582, 7.465], [2.304, 3.189, 11.774], [7.939, 9.556, 9.196], [1.361, 4.197, 16.56], [5.354, 0.035, 5.847], [5.739, 9.636, 10.433], [2.321, 7.546, 5.81], [8.016, 2.679, 18.235], [3.398, 8.886, 15.297], [3.624, 4.373, 23.761], [6.07, 7.867, 23.809], [2.552, 7.976, 20.184], [6.389, 6.116, 21.997], [7.506, 0.868, 22.277], [7.196, 6.705, 18.314], [3.668, 6.112, 21.801], [2.874, 2.402, 17.726], [8.165, 7.88, 20.223], [8.923, 9.615, 21.8], [7.507, 4.367, 22.283], [8.877, 7.868, 23.758], [3.623, 0.868, 23.752], [2.258, 7.865, 22.279], [6.064, 0.863, 23.802], [1.565, 5.072, 14.813], [9.439, 8.921, 17.909], [0.678, 6.885, 14.785], [9.758, 8.942, 19.934], [5.772, 7.41, 15.998], [8.871, 0.87, 23.753], [2.469, 4.298, 20.065], [3.856, 7.5, 16.674], [10.171, 6.115, 23.386], [1.83, 9.982, 17.945], [2.258, 4.367, 22.283], [4.923, 9.613, 23.38], [6.388, 2.618, 21.995], [1.143, 9.616, 21.999], [6.424, 1.445, 18.616], [5.303, 3.179, 19.121], [6.068, 4.362, 23.812], [10.116, 3.896, 14.4], [8.917, 2.621, 21.801], [4.92, 6.114, 23.388], [2.254, 0.867, 22.281], [3.668, 2.623, 21.802], [8.969, 5.824, 19.585], [7.509, 7.865, 22.282], [3.478, 2.542, 19.666], [1.139, 6.115, 21.992], [9.401, 5.456, 17.59], [0.189, 7.122, 19.468], [4.216, 6.066, 18.515], [9.353, 2.341, 19.681], [8.875, 4.373, 23.758], [3.671, 9.613, 21.796], [1.138, 2.616, 21.991], [10.067, 0.392, 19.411], [3.368, 6.098, 15.165], [10.04, 4.185, 19.919], [0.131, 2.263, 17.879], [2.33, 6.198, 19.35], [10.354, 9.76, 15.488], [10.17, 9.615, 23.388], [5.975, 5.092, 18.638], [0.82, 7.863, 23.808], [0.814, 0.867, 23.81], [4.92, 2.616, 23.387], [6.368, 4.441, 16.858], [0.818, 4.363, 23.809], [7.364, 4.664, 20.112], [3.627, 7.866, 23.751], [3.247, 9.751, 19.475], [10.169, 2.616, 23.385], [7.293, 8.21, 17.036], [4.327, 8.996, 17.955], [0.108, 0.157, 17.299], [6.394, 9.614, 21.989], [8.917, 6.118, 21.8], [3.573, 0.385, 16.408], [1.327, 1.469, 15.877], [9.565, 8.378, 14.008], [8.488, 1.552, 15.693], [10.36, 1.906, 11.507], [7.801, 7.395, 12.534], [2.042, 6.856, 17.493], [4.655, 0.737, 19.272], [6.192, 8.193, 13.871], [2.114, 5.6, 12.794], [10.158, 1.198, 14.085], [8.536, 7.508, 15.726], [8.478, 3.846, 16.413], [2.315, 0.94, 20.208], [10.46, 7.203, 16.963], [2.663, 7.778, 13.564], [7.249, 10.322, 17.46], [5.254, 4.501, 14.972]]}, "structure_after_r2SCAN": {"cell_angstrom": [10.5, 10.5, 29.0], "elements": "Si Si O O Si O O Si O Si Si Si O O O O Si Si O O O O Si O O O O O Si O Si O O O O O Si O Si O Si O O O O O O O O O Si O Si Si Si Si O Si O O O O O Si Si O O O O O O Si O O O O O O Hf O O O O O Hf O O Hf O Hf O O Hf O O O Hf Hf O Hf Hf O O Hf O O O O Hf Hf O Hf Hf Hf O O O O Hf O O O O O O O Hf O Hf Hf O O Hf O O O O Hf Hf Hf O Hf O O Ca O Sm O O O O O Ca O Ca O Sm O Sm Sm O Ca", "tags": "100111101110010111010010101001011010100111000111111010001110000100111010112212212112222221111121121222211212222121211112221111112122212121211122111111111111111111", "positions_angstrom": [[8.702, 4.21, 13.408], [10.06, 7.42, 6.286], [2.42, 7.739, 7.424], [3.612, 8.224, 9.817], [1.061, 2.887, 17.062], [0.838, 3.347, 9.578], [6.504, 4.321, 10.637], [6.4, 3.985, 6.832], [6.838, 10.097, 14.883], [2.938, 4.302, 12.722], [8.711, 2.214, 11.191], [7.18, 6.887, 5.98], [9.618, 8.591, 7.338], [4.546, 8.392, 12.395], [2.889, 2.609, 8.349], [0.559, 9.549, 9.895], [1.241, 2.414, 10.852], [7.759, 4.53, 9.609], [6.654, 5.325, 5.89], [7.445, 4.549, 14.33], [2.307, 5.9, 5.629], [6.117, 7.909, 5.249], [5.158, 5.15, 10.913], [0.992, 3.598, 6.823], [4.089, 4.457, 9.94], [8.722, 7.001, 5.42], [9.949, 7.603, 11.226], [6.251, 1.048, 8.396], [8.091, 9.01, 7.703], [4.504, 4.774, 12.381], [3.432, 8.661, 8.275], [2.058, 1.062, 10.457], [2.945, 3.714, 14.227], [0.709, 1.144, 8.27], [8.743, 3.334, 10.038], [4.889, 4.062, 7.402], [8.68, 6.617, 11.455], [2.571, 5.163, 8.103], [4.986, 8.916, 5.874], [1.192, 9.004, 12.48], [1.548, 0.13, 9.222], [9.434, 10.003, 12.25], [0.806, 8.001, 5.382], [0.138, 6.085, 7.047], [6.625, 2.439, 6.251], [5.564, 1.848, 16.082], [7.593, 1.12, 10.731], [9.152, 5.272, 12.273], [7.074, 1.36, 20.205], [8.289, 6.023, 9.962], [4.896, 8.274, 10.834], [2.778, 10.134, 8.267], [0.011, 9.146, 11.388], [1.266, 2.675, 8.158], [3.678, 4.028, 8.469], [6.469, 0.862, 6.772], [5.452, 6.72, 10.657], [6.826, 0.797, 15.947], [8.32, 2.747, 12.679], [7.447, 4.266, 8.032], [7.717, 10.283, 6.715], [4.834, 8.659, 7.48], [3.55, 8.438, 5.188], [6.828, 0.131, 9.695], [1.484, 5.181, 6.877], [7.299, 7.582, 7.465], [2.274, 3.168, 11.802], [7.952, 9.57, 9.189], [1.106, 4.402, 16.592], [5.354, 0.035, 5.847], [5.736, 9.624, 10.383], [2.321, 7.546, 5.81], [7.504, 3.052, 18.294], [2.904, 8.998, 15.372], [3.1, 4.709, 23.812], [5.546, 8.203, 23.86], [2.099, 8.271, 20.245], [5.865, 6.451, 22.048], [6.982, 1.203, 22.328], [7.079, 6.829, 18.302], [3.145, 6.448, 21.852], [2.432, 2.522, 17.814], [7.393, 8.324, 20.24], [8.399, 9.951, 21.851], [6.983, 4.702, 22.334], [8.353, 8.203, 23.808], [3.099, 1.204, 23.803], [1.734, 8.2, 22.329], [5.541, 1.198, 23.853], [1.444, 5.194, 14.856], [8.862, 9.339, 17.828], [0.541, 6.968, 14.855], [8.968, 9.409, 19.93], [5.458, 7.785, 16.098], [8.347, 1.205, 23.804], [2.121, 4.586, 20.105], [3.568, 7.688, 16.737], [9.647, 6.451, 23.437], [1.191, 10.193, 18.009], [1.734, 4.702, 22.334], [4.399, 9.949, 23.431], [5.864, 2.953, 22.045], [0.619, 9.952, 22.05], [5.961, 1.67, 18.638], [4.857, 3.435, 19.021], [5.544, 4.698, 23.863], [10.005, 3.944, 14.374], [8.393, 2.956, 21.851], [4.396, 6.45, 23.439], [1.731, 1.203, 22.332], [3.144, 2.959, 21.853], [8.684, 6.181, 19.662], [6.986, 8.201, 22.333], [3.071, 2.785, 19.73], [0.615, 6.45, 22.042], [9.329, 5.838, 17.686], [-0.491, 7.762, 19.616], [4.287, 6.41, 18.636], [8.836, 2.739, 19.755], [8.351, 4.709, 23.809], [3.147, 9.949, 21.847], [0.614, 2.952, 22.042], [9.502, 0.822, 19.364], [3.176, 6.198, 15.284], [9.68, 4.503, 19.992], [-0.36, 2.656, 17.834], [2.593, 6.452, 19.586], [10.112, 9.902, 15.497], [9.646, 9.95, 23.438], [5.866, 5.174, 18.568], [0.296, 8.199, 23.859], [0.29, 1.203, 23.861], [4.396, 2.951, 23.438], [6.24, 4.741, 16.73], [0.294, 4.699, 23.86], [7.055, 4.899, 20.192], [3.103, 8.202, 23.802], [2.669, 10.045, 19.486], [9.645, 2.952, 23.436], [7.054, 8.392, 17.094], [3.716, 9.324, 17.956], [-0.494, 0.521, 17.266], [5.87, 9.95, 22.04], [8.393, 6.453, 21.851], [3.011, 0.492, 16.396], [0.911, 1.695, 15.934], [9.482, 8.413, 13.977], [8.317, 1.545, 15.967], [10.32, 1.917, 11.493], [7.697, 7.413, 12.451], [1.906, 6.987, 17.797], [4.208, 0.998, 19.369], [6.225, 8.167, 13.992], [1.994, 5.61, 12.793], [9.909, 1.28, 14.109], [8.199, 7.7, 15.673], [8.446, 4.154, 16.477], [1.818, 1.264, 20.248], [10.38, 7.681, 17.122], [2.647, 7.818, 13.504], [6.58, 10.532, 17.46], [5.189, 4.089, 14.989]]}, "notes_on_the_results": {"known_limit": "Where our DFT code holds a lanthanide's 4f shell in the core, it uses pslibrary's PAW files with an added f projector. That projector was set by agreement with VASP, so a repeat in VASP isn't wholly independent. "}, "run_times": ["melt and quench of 2 cells with the learned potential PET-MAD, 64 runs (162 atoms): 2,143 to 5,808 s each on 4 vCPUs (AMD EPYC, Intel Xeon).", "r²SCAN relaxation in our DFT code, 128 runs (162 atoms): 126 to 911 s each on 16 vCPUs (AMD EPYC, Intel Xeon).", "HSE06 single point in our DFT code, 4 runs (162 atoms): 661 to 1,191 s each on 16 vCPUs (AMD EPYC, Intel Xeon)."]}